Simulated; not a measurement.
{"formula": "ZrCr2", "space_group": "I4_1/amd", "property": "relaxed structure and ground state", "method": {"name": "B3LYP", "program": "dft", "in_general": "The crystal is relaxed with density functional theory in a plane-wave PAW code, using B3LYP, a hybrid functional that was fitted to molecules, with a fifth of exact exchange, with spin. DFT starts from a learned potential's guess (PET-MAD or PET-OMat) where that lies near the starting structure, and from the starting structure too where the guess goes far. A few collinear magnetic orders are tried wherever a moment survives, and the relaxation keeps the starting symmetry unless such an order lowers it. All this is at 0 K, for perfectly ordered crystals, without zero-point energy, spin–orbit coupling, a Hubbard U or long-range dispersion forces. Here r²SCAN relaxes each crystal first and searches its magnetic orders. B3LYP then relaxes it again on a coarser k-mesh, and its energy is corrected to the usual mesh by the change that r²SCAN shows between the two. In HSE06, where we tested it, that leaves an error of about 2 meV per atom in an insulator, and up to 20 in a metal. Where both functionals give a crystal no moments and a gap of over 0.15 eV, and r²SCAN shows that the coarser mesh displaces its structure, that is corrected in the same way.", "caveats": ["In a magnetic alloy or element, B3LYP has several states of the d orbitals, and one of lower symmetry may lie below this one. In our tests in HSE06 one did in four of eight such metals, by 0.04 to 0.21 eV per atom."]}, "notes": ["In a magnetic alloy or element, B3LYP has several states of the d orbitals, and one of lower symmetry may lie below this one. In our tests in HSE06 one did in four of eight such metals, by 0.04 to 0.21 eV per atom.", "B3LYP began from r²SCAN's result, and ran on a coarser k-mesh. Its energy is corrected to the usual mesh by the change that r²SCAN shows between the two, which in a metal leaves it uncertain by 5 to 20 meV per atom."], "values": {"volume_Å3_per_atom": 18.05, "density_g_per_cm3": 5.99, "formation_energy_eV_per_atom": 0.145, "band_gap_eV": 0.0, "magnetic_order": "antiferromagnetic", "net_spin_moment_μB_per_formula_unit": 0.0, "largest_atomic_spin_moment_μB": 3.25}, "structure": {"origin_choice": 2, "cell": {"a": 5.537, "c": 7.064}, "sites": [["Zr", "4a", 0, 0.75, 0.125], ["Cr", "8d", 0, 0, 0.5]], "relaxed_in": "B3LYP", "starting_structure": "a measured one from the Crystallography Open Database", "before_relaxation": {"space_group": "Fd-3m", "origin_choice": 2, "cell": {"a": 7.215}, "sites": [["Zr", "8a", 0.125, 0.125, 0.125], ["Cr", "16d", 0.5, 0.5, 0.5]]}}, "measured": ["Measured at an unlisted temperature, in space group Fd-3m: a = 7.215 Å (Doklady Akademii Nauk SSSR 161, 1378, 1965; COD 1524738). The relaxed volume is 15.3% larger. The relaxed crystal is less symmetric than the measured one: its cell's shape differs by strains of up to 6.9%."], "notes_on_the_results": {"notes": ["Relaxed ZrCr₂: space group I4_1/amd, 6 atoms in the primitive cell, 18.05 Å³ per atom, 5.99 g/cm³", "The crystal began in space group Fd-3m with 6 atoms in the primitive cell, and lost some of that symmetry.", "Neighbours: Zr has 12 Cr (4 at 2.99 and 8 at 3.22 Å) and 4 Zr at 3.28 Å. Cr has 6 Cr (4 at 2.64 and 2 at 2.77 Å) and 6 Zr (2 at 2.99 and 4 at 3.22 Å) [icosahedron].", "Formation energy: 0.145 eV per atom, from hcp Zr (space group P6_3/mmc) and antiferromagnetic bcc Cr (space group Im-3m).", "Magnetism: antiferromagnetic, with no net moment. Spins are opposed in all of the Cr–Cr pairs at 2.64 Å and in none at 2.77 Å. The spins form alternating (001) layers, 1.8 Å apart. The moments within atomic spheres, whose radii are about 0.4 of each atom's shortest bond and so grow with it, are Cr ±3.25 μB. This order is the lowest that a search in r²SCAN found from 17 collinear starts. In r²SCAN itself, the best order with opposed spins lies 90 meV per Cr below parallel spins.", "r²SCAN had relaxed the crystal to 16.70 Å³ per atom.", "Band gap (B3LYP): none, so it is a metal."]}, "run_times": {"this_calculation": ["r²SCAN single point, 19 runs: from 5 s (6 atoms, 432 k-points, light settings) to 96 s (12 atoms, 256 k-points, spin-polarised, light settings) on 4 vCPUs (Intel Xeon), summing to 7.9 min.", "r²SCAN single point, 4 runs (spin-polarised): from 10 s (6 atoms, 10×10×10 k-mesh) to 21 s (12 atoms, 490 k-points) on 16 vCPUs, summing to 63 s.", "r²SCAN relaxation (6 atoms, 432 k-points, 5 steps): 7 s on 4 vCPUs (Intel Xeon).", "r²SCAN relaxation, 4 runs (spin-polarised): from 9 s (6 atoms, 7×7×7 k-mesh, 7 steps) to 84 s (12 atoms, 216 k-points, 9 steps) on 16 vCPUs, summing to 2.0 min.", "r²SCAN single point, 8 runs (spin-polarised, light settings): from 11 s (6 atoms, 7×7×7 k-mesh) to 7.4 min (12 atoms, 256 k-points) on 4 vCPUs (Intel Xeon), summing to 12 min.", "B3LYP single point, 2 runs (6 atoms, 5×5×5 k-mesh, spin-polarised): 2.9 to 6.6 min each on 16 vCPUs (AMD EPYC).", "B3LYP relaxation (6 atoms, 5×5×5 k-mesh, spin-polarised, 5 steps): 22 min on 16 vCPUs (Intel Xeon).", "Together these used 11 vCPU-hours."]}}